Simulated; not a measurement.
{"formula": "C14H18Ag2I4N2", "space_group": "P-1", "property": "core-level binding energy in X-ray photoemission", "of": {"line": "Ag 3d5/2"}, "method": {"name": "HSE06 without the valence electrons' spin–orbit coupling, with a core electron taken out of one atom in a supercell of 80 atoms, and the valence electrons relaxed (ΔSCF)", "program": "dft", "known_error": "In our tests without moments, this calculation in HSE06 put 15 measured lines of elements past Ti too low by 0.4 to 2.8 eV, so only differences between one element's crystals should be set against measurements."}, "notes": ["The hole leaves the supercell charged. The DFT code adds 0.54 eV for its periodic images, with the electrons' permittivity of 3.2 to 3.8 that it gives in r²SCAN.", "Counted from the valence band's top, an energy tells as much of that top as of the atom's charge, and a spectrum that is counted from the Fermi level would lie higher.", "If the valence band's top is mainly of the p states of I, spin–orbit coupling would raise it, and the energy with it, by tenths of an eV.", "The energies are the calculation's own, with no measured line to set their scale. In the supercell, the DFT code's search for a lower state of the electrons was off. Satellites, vibrations and surfaces are left out.", "The remaining notes are on the crystal's structure and ground state.", "r²SCAN+rVV10 puts Cu's and Ag's filled d levels too high, so such a compound's gap is typically 0.6 to 1.1 eV too narrow, and can close.", "With spin–orbit coupling a gap in r²SCAN+rVV10 is usually too narrow, so it needn't be nearer the real one than the gap without."], "values": {"binding_energy_from_the_valence_band_top_eV": 364.82, "counted_from": "the valence band's top"}, "structure": {"cell": {"a": 7.229, "b": 8.255, "c": 9.219, "alpha": 90.7, "beta": 92.15, "gamma": 107.62}, "sites": [["Ag", "2i", 0.2429, 0.0056, 0.0051], ["C", "2i", 0.1106, 0.3398, 0.2548], ["C", "2i", 0.1227, 0.3616, 0.4051], ["C", "2i", 0.2257, 0.4662, 0.1705], ["C", "2i", 0.2517, 0.5061, 0.4677], ["C", "2i", 0.3534, 0.6083, 0.2378], ["C", "2i", 0.4219, 0.9231, 0.4672], ["C", "2i", 0.4933, 0.2225, 0.5478], ["N", "2i", 0.3664, 0.6248, 0.3838], ["H", "2i", 0.0136, 0.2248, 0.2041], ["H", "2i", 0.0369, 0.2661, 0.4755], ["H", "2i", 0.2198, 0.4548, 0.0532], ["H", "2i", 0.2703, 0.5313, 0.5841], ["H", "2i", 0.2991, 0.8869, 0.5387], ["H", "2i", 0.3693, 0.9531, 0.3612], ["H", "2i", 0.3667, 0.1879, 0.6151], ["H", "2i", 0.4497, 0.7101, 0.1786], ["H", "2i", 0.451, 0.2578, 0.4408], ["I", "2i", 0.0525, 0.1764, 0.8066], ["I", "2i", 0.4096, 0.7737, 0.8593]], "relaxed_in": "r²SCAN+rVV10", "starting_structure": "a measured one from the Crystallography Open Database"}, "ground_state": {"method": "r²SCAN+rVV10", "program": "dft", "energy_above_hull_meV_per_atom": 146, "magnetic_order": "none"}, "notes_on_the_results": {"notes": ["The same calculation in plain r²SCAN gives 367.45 eV. Part of that difference is the core's own, and alike in all of the element's crystals."]}, "run_times": {"this_property": ["HSE06 single point (40 atoms, 16 k-points): 37 s on 16 vCPUs (Intel Xeon).", "r²SCAN DFPT permittivity and Born charges with their ground state (40 atoms, 48 k-points, further k-points of its own for the field's response): 27 s on 16 vCPUs (AMD EPYC).", "pydefect, image-charge correction: 2 s on 4 vCPUs (AMD EPYC).", "HSE06 ΔSCF core-level binding energy from a ground state and a spin-polarised core-hole run (80 atoms, 8 k-points): 48 min on 32 vCPUs (Intel Xeon).", "r²SCAN+rVV10 single point (40 atoms, 16 k-points): 11 s on 16 vCPUs (Intel Xeon).", "r²SCAN single point (40 atoms, 16 k-points): 7 s on 16 vCPUs (Intel Xeon).", "r²SCAN ΔSCF core-level binding energy from a ground state and a spin-polarised core-hole run (80 atoms, 8 k-points): 3.4 min on 16 vCPUs (Intel Xeon).", "Together these used 27 vCPU-hours."]}}